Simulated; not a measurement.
{"material": "amorphous Si₅₂B₄₂C₆ at 2.485 g/cm³", "nominal_atomic_percent": {"B": 42.0, "C": 6.0, "Si": 52.0}, "how_its_cells_were_made": "Learned potentials (NEPs) cooled 6 melts of about 100 atoms (starting temperature 2500 to 2800 K) at 5.4 to 6.1 K/ps, at the stated density. Of several coolings of each, the amorphous one of lowest energy was annealed by the learned potential PET-MAD. The amorphous ones were 5 from NEP89 and 1 from the NEP fitted to PBEsol. VASP, in r²SCAN+rVV10 without spin, then relaxed each glass's atoms at 0 K. Springs hindered gas molecules from forming while it was hot. The density is an input. So fast a quench leaves far more dangling bonds than a real film has, and the composition may really crystallise or unmix.", "cell": "Number 4 of 6. One cell's values scatter about the glass's.", "atoms_in_the_cell": {"B": 42, "C": 6, "Si": 52}, "structure": {"method": "A learned potential's quench, last relaxed in r²SCAN+rVV10 by our DFT code.", "cubic_cell_side_angstrom": 10.99, "positions_angstrom": {"B": [[10.61, 10.67, 3.59], [5.54, 1.52, 0.46], [3.09, 7.07, 1.14], [2.83, 5.06, 9.34], [3.62, 1.22, 0.57], [1.3, 1.57, 8.34], [2.91, 2.37, 1.97], [5.73, 6.6, 9.95], [10.45, 7.69, 1.57], [1.11, 4.51, 9.22], [3.39, 10.67, 3.05], [10.07, 9.71, 9.72], [4.25, 5.85, 1.87], [2.75, 1.49, 3.48], [9.14, 5.27, 7.23], [10.12, 1.18, 3.04], [4.18, 2.47, 3.21], [10.57, 1.01, 4.69], [3.89, 3.82, 9.86], [4.96, 10.91, 0.28], [2.58, 5.68, 2.14], [5.2, 9.94, 1.69], [10.73, 4.01, 1.79], [9.73, 1.07, 1.38], [8.91, 8.69, 1.72], [6.57, 8.91, 6.64], [4.5, 2.67, 8.64], [3.54, 10.47, 1.26], [4.07, 0.81, 4.32], [4.55, 2.64, 1.44], [4.07, 4.38, 8.18], [0.57, 3.2, 8.06], [9.62, 2.62, 2.3], [6.39, 0.19, 1.33], [2.16, 3.84, 10.44], [3.87, 5.71, 3.65], [0.91, 2.81, 9.78], [4.64, 7.42, 1.78], [9.15, 0.39, 9.49], [4.04, 0.82, 6.02], [1.68, 2.63, 6.8], [2.41, 0.69, 1.89]], "C": [[7.63, 8.78, 7.62], [5.67, 8.46, 1.98], [8.54, 10.11, 10.06], [7.02, 7.44, 10.35], [10.65, 9.27, 8.28], [9.44, 6.44, 8.37]], "Si": [[7.75, 6.75, 4.43], [10.28, 2.62, 0.21], [4.02, 7.49, 4.76], [2.12, 4.61, 7.38], [2.13, 0.57, 6.54], [7.13, 1.23, 6.19], [0.17, 4.23, 3.84], [5.26, 0.9, 7.64], [2.88, 1.88, 9.78], [6.69, 4.74, 10.03], [8.37, 10.57, 0.94], [7.35, 5.31, 6.35], [9.47, 1.33, 6.38], [6.01, 8.25, 3.86], [9.1, 9.35, 3.59], [2.54, 8.89, 0.49], [7.22, 10.1, 4.97], [0.71, 9.96, 5.19], [3.39, 8.73, 8.69], [3.72, 2.84, 6.56], [7.81, 5.71, 2.32], [6.18, 2.04, 2.36], [5.12, 10.23, 9.39], [7.87, 3.43, 2.96], [0.18, 9.16, 0.37], [1.3, 7.53, 2.44], [5.66, 10.95, 3.46], [4.53, 3.93, 4.52], [4.88, 4.44, 0.58], [7.23, 7.72, 1.21], [1.19, 2.23, 4.74], [7.16, 9.05, 9.37], [1.77, 3.97, 1.42], [0.08, 6.23, 9.28], [5.56, 5.72, 7.89], [2.47, 9.07, 3.89], [1.37, 6.54, 6.32], [10.7, 0.16, 8.13], [4.82, 7.87, 6.96], [10.27, 5.6, 5.58], [1.14, 8.13, 8.27], [8.62, 2.31, 9.48], [3.64, 6.81, 10.08], [8.48, 6.18, 10.0], [9.88, 5.81, 1.09], [6.81, 3.39, 5.11], [1.87, 5.8, 4.1], [6.3, 2.46, 9.81], [9.61, 3.34, 7.6], [9.96, 7.92, 5.24], [9.33, 8.18, 7.49], [0.51, 0.02, 1.78]]}}, "density": {"method": "It's an input.", "g_per_cm3": 2.49}, "pressure": {"method": "The static pressure at that density, in r²SCAN+rVV10 by our DFT code.", "known_error": "It was within 1.5 GPa of VASP's in 19 films. It depends on the quench, and isn't a prediction of a deposited film's stress.", "gpa": -2.0}, "thermal_conductivity": {"method": "Calculated by the harmonic theory of Allen and Feldman, in r²SCAN+rVV10 without spin, by our plane-wave PAW DFT code. That relaxed the cell's atoms again at its volume, to 0.003 eV/Å, and found its force constants by perturbation theory, at 500 eV and the k-point (¼, ¼, ¼). They were interpolated to 4×4×4 wavevectors. The long-ranged forces of the Born charges are left out in this cell, where the filled and empty levels at that k-point, which may be a defect's, lie within 0.5 eV, and the levels there are smeared by 0.05 eV. A mode's diffusivity sums its couplings to the others by the heat flux, and we gave that sum's delta function a Gaussian's standard deviation of 1.4 meV, which is four spacings of the lower half of the modes. The modes have Bose–Einstein statistics, and the structure is frozen at every temperature. Anharmonicity, the long free paths of sound waves, any electrons' heat and a film's interfaces are left out.", "known_error": "It failed its check, and can read far too low. For 17 films of silicon nitride, silicon and carbon at room temperature, it gave a median 0.7 of the measured value, and 0.4 to 1.0 for eight in ten. It told them apart no better than one constant does. Hydrogenated silicon came out at a third of the measured value, and a bulk diamond-like carbon at under a tenth. Three carbon films read 0.8 to 1.5 at room temperature, and 0.4 to 0.9 at 100 K.", "cautions": ["Some of these results are doubtful; see the notes after them."], "at_300_k_w_per_m_k": 0.834, "along_x_y_and_z_at_300_k_w_per_m_k": [0.875, 0.817, 0.81], "by_temperature_w_per_m_k": {"100 K": 0.425, "150 K": 0.606, "200 K": 0.719, "250 K": 0.789, "300 K": 0.834, "400 K": 0.886, "500 K": 0.913, "600 K": 0.929}, "notes_on_the_results": {"cautions": ["In this cell, halving or doubling the Gaussian changes the value at 100 K by 15%."]}}, "run_times": ["r²SCAN+rVV10 relaxation, perturbation theory and Allen–Feldman sums in our DFT code (100 atoms): 477 s on 16 vCPUs (AMD EPYC)."]}